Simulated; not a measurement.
{"formula": "Sr2TiO4", "space_group": "I4/mmm", "property": "point defect", "of": {"defect": "F on O's site", "site": ["O", "4e", 0, 0, 0.1579]}, "method": {"name": "r²SCAN supercell at one k-point, searched from several starting structures in PBEsol, corrected for its size, and set against HSE06's band edges", "program": "VASP 6.6.1, with our DFT code for the band edges and the permittivity, and pydefect 0.10.1 for the correction", "known_error": "Twenty donors' levels were 0.15 eV from measured ones on average, but the seven deeper than 0.1 eV were 0.4 off and the worst 1.4; formation energies were 0.5 eV off for Schottky and Frenkel pairs, nearly all in halides, and a like calculation of neutral oxygen vacancies was 0.8 eV off."}, "notes": ["F₂ and O₂ are taken as no richer than at 1000 K and 1 bar, and all else is at 0 K.", "Only the nearest neighbours are listed, so longer bonds may be left out. In such a compound of Ti, HSE06's gap may be too wide as well as too narrow, and the levels' depths err with it. The edges' error also passes into the formation energies of charged states, and of those with a shallow or localised carrier.", "The remaining notes are on the crystal's structure and ground state.", "The gap in r²SCAN is typically 20 to 30% too narrow, by our tests."], "caution": "Some of these results are doubtful; see the notes after them.", "values": {"host_band_gap_eV": 3.52, "stable_charges": [1, 0], "transition_levels": [{"charges": "+1/0", "above_valence_band_eV": 3.52, "below_conduction_band_eV": 0.0, "kind": "shallow donor"}], "formation_energy_with_fermi_level_at_valence_band_top_eV": {"+1": -3.69, "0": -0.18}, "formation_energy_with_fermi_level_in_mid_gap_eV": -1.93, "growth_for_these_energies": {"favours_the_defect": "most", "chemical_potentials_from_elements_at_0_K_eV": {"F": -6.23, "O": -5.69}, "in_equilibrium_with": ["solid SrO from the Materials Project", "solid SrF₂ from the Materials Project", "solid Ti₃O from the Materials Project"]}}, "structure": {"cell": {"a": 3.889, "c": 12.584}, "sites": [["Sr", "4e", 0, 0, 0.3547], ["Ti", "2a", 0, 0, 0], ["O", "4c", 0, 0.5, 0], ["O", "4e", 0, 0, 0.1579]], "relaxed_in": "r²SCAN", "starting_structure": "a measured one from the Crystallography Open Database"}, "ground_state": {"method": "r²SCAN", "program": "our DFT code", "energy_above_hull_meV_per_atom": 0, "magnetic_order": "none"}, "notes_on_the_results": {"notes": ["Its formation energy is below zero at every Fermi level, so either the crystal takes up this defect in bulk, or a competing phase that would limit it isn't listed.", "Charges from +1 to −1 were calculated, in a supercell of 63 atoms whose images lie 10.4 Å apart. There, at one mean-value k-point, away from Γ, VASP relaxed eight defect structures with PBEsol, and then, with r²SCAN, the best at each charge that the defect held. A relaxation stops, often at its first step in the second functional, once it is predicted to gain under 4 meV more in the first or 8 meV in the second, and that gain is counted. One that runs out of steps may have up to 50 meV left. The size correction (after Kumagai and Oba) uses a static permittivity of 19 to 80 by axis. Of two sites it is on the one that is lowest at a charge of +1, by 0.69 eV in PBEsol. Its other charges were started only there, and on another site its levels may differ.", "Aligned by the mean electrostatic potential, HSE06's valence-band top lies 0.70 eV below r²SCAN's, and its conduction-band bottom 0.41 eV above r²SCAN's, whose gap is 2.41 eV with the supercell's settings. Unless it is said below, a deep level stays put while those edges move, so its depth changes by that edge's shift.", "The level (+1/0) is shallow: no deeper state of its electron was found by a search that began in PBEsol, and a hydrogen-like model with a calculated band mass of 0.66 free-electron masses binds it by under 0.01 eV.", "At a charge of +1, it has 1 Ti at 2.38 Å, 5 Sr at 2.41 to 2.82 Å and 4 O at 2.82 to 2.86 Å, where O had 1 Ti at 1.99 Å, 5 Sr at 2.48 to 2.75 Å and 4 O at 2.78 Å.", "At a charge of −1 the extra electrons spread widely from each of the search's usual starting structures that settled in PBEsol, whose conduction band lies too low. So three distorted starting structures were relaxed again at a k-point where that band lies 0.35 eV higher. None gave a settled structure with those electrons localised in the gap. A DX centre isn't ruled out.", "The remaining notes are on the crystal's structure and ground state.", "Learned potentials relaxed some other structures of this formula and put them higher, and DFT didn't calculate them, so one may still be lower."]}, "run_times": {"this_property": ["Our DFT code, r²SCAN single point (7 atoms, 100 k-points): 4 s on 4 vCPUs (Intel Xeon 6975P-C).", "Our DFT code, HSE06 single point with band energies (7 atoms, 147 k-points, bands at 4 k-points): 29 s on 16 vCPUs (AMD EPYC).", "Our DFT code, r²SCAN single point with band energies (7 atoms, 243 k-points, bands at 4 k-points): 5 s on 4 vCPUs (AMD EPYC).", "Our DFT code, r²SCAN DFPT Γ-point phonons, permittivity and Born charges with their ground state (7 atoms, 147 k-points, further k-points of its own for the field's response): 22 s on 4 vCPUs (Intel Xeon 6975P-C).", "pydefect, finite-size charge corrections, 8 runs: 2 to 3 s each on 4 vCPUs (AMD EPYC), summing to 19 s.", "Its runs, timed or not, include those on the perfect crystal, and any on an element, but not those behind its hull of competing phases."]}}